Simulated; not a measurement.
{"formula": "Ti5VCo4", "space_group": "P4/mmm", "property": "relaxed structure and formation energy", "method": {"name": "r²SCAN", "program": "dft", "known_error": "On magnetic metals in our tests, it missed measured formation enthalpies by 0.08 eV per atom and volumes by 2% on average. Its competing phases and elements may have used any of our builds. Put on one zero, their energies agreed within 0.13 meV per atom in nine of ten, but about one magnetic run in fifty ended in another state."}, "notes": ["A learned potential took the relaxation's first steps, and DFT finished it. No distortion of lower symmetry was looked for, except any that an order of spins or orbitals brings, so the crystal may be unstable against one.", "The hull is built from a list of measured and predicted phases of these elements, in the same method. Most of those were relaxed by a learned potential and then loosely by DFT, which in a few left the potential's cell as it was.", "In our tests the cohesive energies of 22 transition metals missed by 0.4 eV per atom on average, and a compound carries its elements' errors in proportion.", "The states at the Fermi level are averaged over about 0.1 eV.", "A label such as Ti1 counts that element's sites, in the structure's order.", "The formation energy is relative to ω-Ti (lower in r²SCAN than its usual form), bcc V and ferromagnetic fcc Co (lower in r²SCAN than its usual form).", "Our list of phases has no other structure of this formula, so none was compared.", "r²SCAN puts the magnetic metals Cr, Fe and Co too low in energy beside many of their compounds, so one that has been made can seem unstable, most of all where that element is among its competing phases. In our tests, the formation energies of CoSb, Co₂P, Zr₂Co, HfCo₂, FeGe, FeSi and Cr₃Si lay about 0.1 to 0.2 eV per atom above measured ones, but those of Pt's alloys with Cr or Fe (CrPt₃, FePt, FePt₃ and Fe₃Pt) lay about as far below.", "r²SCAN can give a metal moments that are too large, or that the real one lacks, and can choose the wrong order."], "values": {"formation_energy_eV_per_atom": -0.311, "energy_above_hull_meV_per_atom": 18, "cohesive_energy_eV_per_atom": 5.01, "band_gap_eV": 0.0, "states_at_fermi_level_per_eV_per_atom": 0.7, "unenhanced_sommerfeld_coefficient_mJ_per_K2_per_mol_of_atoms": 1.64, "density_g_per_cm3": 6.37, "volume_Å3_per_atom": 13.71, "magnetic_order": "ferrimagnetic", "kind_of_order_is_decided_in_this_method": true, "net_moment_μB_per_formula_unit": 1.35, "dimensions_of_bonding": 3, "is_polar": false, "nearest_neighbours_Å": {"Ti–Co": 2.57, "Ti–V": 2.68}, "neighbours": {"Ti1": "8 Co at 2.59 Å and 6 Ti (2 at 2.98 and 4 at 3.00 Å)", "Ti2": "8 Co (4 at 2.57 and 4 at 2.59 Å) and 6 Ti (1 at 2.98, 1 at 2.99 and 4 at 3.00 Å)", "Ti3": "4 Co at 2.62 Å, 4 V at 2.68 Å and 6 Ti (1 at 2.99, 4 at 3.00 and 1 at 3.27 Å)", "V": "8 Ti at 2.68 Å and 4 V at 3.00 Å", "Co1": "8 Ti at 2.59 Å and 6 Co (1 at 2.93, 1 at 2.98 and 4 at 3.00 Å)", "Co2": "8 Ti (4 at 2.57 and 4 at 2.62 Å) and 5 Co (1 at 2.93 and 4 at 3.00 Å)"}, "shortest_distances_of_other_pairs_Å": {"V–Co": 3.18}, "lowest_mixture_of_other_formulas": [{"formula": "TiCo", "space_group": "Pm-3m", "share_of_atoms": 0.8, "formation_energy_eV_per_atom": -0.408, "structure_is_from": "the Materials Project"}, {"formula": "TiV2", "space_group": "I4/mmm", "share_of_atoms": 0.15, "formation_energy_eV_per_atom": -0.016, "structure_is_from": "Alexandria"}, {"formula": "Ti", "share_of_atoms": 0.05}], "energy_above_that_mixture_meV_per_atom": 18}, "structure": {"cell": {"a": 3.003, "c": 15.202}, "sites": [["Ti", "1a", 0, 0, 0], ["Ti", "2g", 0, 0, 0.1959], ["Ti", "2g", 0, 0, 0.3925], ["V", "1d", 0.5, 0.5, 0.5], ["Co", "2h", 0.5, 0.5, 0.098], ["Co", "2h", 0.5, 0.5, 0.291]], "relaxed_in": "r²SCAN", "before_relaxation": {"source": "a calculated one from the Alexandria database", "space_group": "P4/mmm", "cell": {"a": 3.006, "c": 14.903}, "sites": [["Ti", "1a", 0, 0, 0], ["Ti", "2g", 0, 0, 0.1949], ["Ti", "2g", 0, 0, 0.3922], ["V", "1d", 0.5, 0.5, 0.5], ["Co", "2h", 0.5, 0.5, 0.097], ["Co", "2h", 0.5, 0.5, 0.2885]]}}, "notes_on_the_results": {"notes": ["The relaxed crystal is itself among the listed phases, one from Alexandria."]}, "run_times": {"relaxation_and_ground_state": ["The learned potential PET-OMat, first guess at the structure, which DFT may not use (10 atoms): 7 s on 4 vCPUs (AMD EPYC).", "r²SCAN single point (10 atoms, 64 k-points, spin-polarised): 2.6 min on 4 vCPUs (AMD EPYC).", "r²SCAN relaxation, 2 runs (spin-polarised): 17 s (10 atoms, 324 k-points, 6 steps) and 56 s (20 atoms, 140 k-points, 7 steps) on 16 vCPUs (AMD EPYC).", "r²SCAN single point, 13 runs (10 atoms, light settings): from 11 s (324 k-points) to 39 s (324 k-points, spin-polarised) on 4 vCPUs (AMD EPYC), summing to 5.5 min.", "r²SCAN single point, 22 runs (spin-polarised): from 13 s (20 atoms, 196 k-points, light settings) to 54 s (20 atoms, 378 k-points) on 16 vCPUs (AMD EPYC), summing to 8.0 min.", "r²SCAN single point with band energies (10 atoms, 676 k-points, bands at 169 k-points, spin-polarised): 23 s on 16 vCPUs (AMD EPYC).", "Together these used 3.1 vCPU-hours."]}}